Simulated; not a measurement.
{"formula": "LaMg2Ga6", "space_group": "P6/mmm", "property": "electric field gradients and quadrupole couplings", "method": {"name": "r²SCAN", "program": "dft", "known_error": "In our tests on 74 crystals, 83 quadrupole couplings of various elements lay typically 10% from the measured ones, and within 25% four times in five, though small ones can be far off."}, "notes": ["The gradients are for atoms at rest. Vzz is the tensor's principal value of largest size. A coupling is the size of eQVzz/h, for the isotope's tabulated quadrupole moment Q (Stone, IAEA, INDC(NDS)-0833, 2021)."], "caution": "Some of these results are doubtful; see the notes after them.", "structure": {"cell": {"a": 7.289, "c": 4.196}, "sites": [["La", "1a", 0, 0, 0], ["Mg", "2c", "1/3", "2/3", 0], ["Ga", "6k", 0.3371, 0, 0.5]], "relaxed_in": "r²SCAN", "starting_structure": "a calculated one from the Alexandria database"}, "values": {"sites": {"La": {"Vzz_1e21_V_per_m2": -0.4, "asymmetry": 0.0, "isotope": "139La", "quadrupole_coupling_size_MHz": 2.01, "highest_NQR_line_MHz": 0.43}, "Mg": {"Vzz_1e21_V_per_m2": 0.32, "asymmetry": 0.0, "isotope": "25Mg", "quadrupole_coupling_size_MHz": 1.56, "highest_NQR_line_MHz": 0.467}, "Ga": {"Vzz_1e21_V_per_m2": -6.59, "asymmetry": 0.75, "Vzz_axis": "at right angles to c (towards a neighbouring Ga)", "isotope": "69Ga", "quadrupole_coupling_size_MHz": 27.2, "highest_NQR_line_MHz": 14.8}}}, "ground_state": {"method": "r²SCAN", "program": "dft", "energy_above_hull_meV_per_atom": 107, "magnetic_order": "none"}, "notes_on_the_results": {"notes": ["By Löwdin's projections, Ga's p orbital along the axis of Vzz holds 0.84 electrons, and the two across it 0.84 each on average. These counts move charge from anions to cations, so they compare only between sites with like neighbours, and to about 0.03 electron. In our tests an imbalance of under 0.2 electron followed the gradient poorly.", "At La and Mg, a coarser mesh of k-points may change the gradient by up to a quarter, or by 0.04 × 10²¹ V/m² where it is small.", "The remaining notes are on the crystal's structure and ground state.", "The crystal's relaxation moved far from the starting structure."]}, "run_times": {"this_property": ["r²SCAN single point with electric field gradients (9 atoms, 2,420 k-points): 15 s on 16 vCPUs (Intel Xeon).", "r²SCAN single point with electric field gradients (9 atoms, 1,215 k-points): 34 s on 4 vCPUs (Intel Xeon).", "r²SCAN single point (9 atoms, 588 k-points): 30 s on 4 vCPUs (Intel Xeon).", "Together these used 8.3 vCPU-minutes."]}}